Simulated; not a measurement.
{"formula": "C15H12Br2N2O3", "space_group": "Cc", "property": "orbital make-up of the electronic states", "method": {"name": "r²SCAN+rVV10, with Löwdin's projections of the states", "program": "our DFT code", "known_error": "In our tests on 61 crystals, our DFT code and VASP agreed within 0.05 eV on a centre and 1 point on a share nine times in ten, but another choice of orbitals often changes a share by 10 to 60% of itself, and typically moves a centre by 0.1 eV, or by 0.3 for an early metal's d and 0.7 for a metal's p."}, "notes": ["Our DFT code projects the states on free atoms' orbitals, made orthogonal by Löwdin's method, and our own script averages over energy, so counts and shares are approximate.", "A shell's centre is the mean energy of the middle 80% of its filled states, over all its element's atoms, and its marks are the means around their 10% and 90% points. Its count includes its share of the bonds, so a formally empty shell has one too.", "Energies are from the valence-band top, and states are counted down to −12 eV. A shell may have gaps between its marks, so its centre is a mean and needn't be a level. Weight in a distant band can pull a mark far out, and the centre too.", "The shares of the highest filled and the lowest empty state are means over any states that are degenerate with them. Those within 0.3 eV can differ, since a flatter band nearby can outweigh that state.", "The rest of the states lies in shells that aren't named, such as most elements' outer s, or in no orbital, as between the atoms.", "These states are calculated without spin–orbit coupling, which would split Br 4p.", "The remaining notes are on the crystal's structure and ground state.", "In a crystal of molecules, the gap in r²SCAN+rVV10 was typically 35 to 45% narrower than by G₀W₀ in our tests."], "caution": "Some of these results are doubtful; see the notes after them.", "values": {"filled_shells": {"C 2p": {"electrons_per_atom": 2.6, "centre_eV": -5.15, "lower_mark_eV": -9.4, "upper_mark_eV": -1.1}, "H 1s": {"electrons_per_atom": 0.6, "centre_eV": -6.12, "lower_mark_eV": -10.0, "upper_mark_eV": -3.1}, "O 2p": {"electrons_per_atom": 4.5, "centre_eV": -4.32, "lower_mark_eV": -8.4, "upper_mark_eV": -1.0}, "N 2p": {"electrons_per_atom": 3.3, "centre_eV": -5.53, "lower_mark_eV": -10.4, "upper_mark_eV": -0.9}, "Br 4p": {"electrons_per_atom": 5.0, "centre_eV": -2.62, "lower_mark_eV": -5.7, "upper_mark_eV": -1.1}}, "shares_within_0.3_eV_of_the_valence_band_top_percent": {"C 2p": 57, "O 2p": 15, "Br 4p": 15, "N 2p": 11, "H 1s": 1, "the rest": 1}, "shares_within_0.3_eV_of_the_conduction_band_bottom_percent": {"C 2p": 71, "N 2p": 14, "O 2p": 10, "Br 4p": 1, "the rest": 4}, "shares_of_the_highest_filled_state_percent": {"C 2p": 56, "Br 4p": 26, "O 2p": 12, "N 2p": 4, "the rest": 1}, "shares_of_the_lowest_empty_state_percent": {"C 2p": 71, "N 2p": 13, "O 2p": 11, "Br 4p": 1, "the rest": 4}}, "structure": {"cell": {"a": 10.434, "b": 12.882, "c": 10.793, "beta": 94.83}, "sites": [["C", "4a", 0, 0.0243, 0], ["C", "4a", 0.0058, 0.1066, 0.0832], ["C", "4a", 0.0199, 0.2746, 0.2472], ["C", "4a", 0.1499, 0.3526, 0.8026], ["C", "4a", 0.159, 0.2643, 0.7308], ["C", "4a", 0.1933, 0.3483, 0.928], ["C", "4a", 0.2112, 0.1715, 0.7798], ["C", "4a", 0.2455, 0.2587, 0.981], ["C", "4a", 0.2547, 0.1694, 0.9079], ["C", "4a", 0.3034, 0.0744, 0.9658], ["C", "4a", 0.3543, 0.1817, 0.3686], ["C", "4a", 0.3984, 0.3662, 0.3418], ["C", "4a", 0.4019, 0.2815, 0.4232], ["C", "4a", 0.4452, 0.4626, 0.3792], ["C", "4a", 0.4552, 0.297, 0.5466], ["H", "4a", 0.0137, 0.3508, 0.2901], ["H", "4a", 0.0397, 0.0499, 0.531], ["H", "4a", 0.0529, 0.0959, 0.1754], ["H", "4a", 0.1205, 0.2526, 0.2431], ["H", "4a", 0.1064, 0.4226, 0.7625], ["H", "4a", 0.2531, 0.0299, 0.7626], ["H", "4a", 0.2774, 0.2542, 0.079], ["H", "4a", 0.3309, 0.0746, 0.0657], ["H", "4a", 0.3582, 0.3538, 0.2472], ["H", "4a", 0.3728, 0.1059, 0.5396], ["H", "4a", 0.4383, 0.4732, 0.8143], ["H", "4a", 0.4701, 0.2827, 0.8007], ["O", "4a", 0.2174, 0.0884, 0.7067], ["O", "4a", 0.3208, 0.1724, 0.2569], ["O", "4a", 0.4569, 0.2148, 0.6253], ["N", "4a", 0.3088, 0.0072, 0.397], ["N", "4a", 0.349, 0.0981, 0.4467], ["Br", "4a", 0.0904, 0.2657, 0.5631], ["Br", "4a", 0.1716, 0.4679, 0.027]], "relaxed_in": "r²SCAN+rVV10", "starting_structure": "a measured one from the Crystallography Open Database"}, "ground_state": {"method": "r²SCAN+rVV10", "program": "our DFT code", "energy_above_hull_meV_per_atom": 325, "magnetic_order": "none"}, "notes_on_the_results": {"notes": ["What a shell has below the lowest energy that is counted, as in the 2s bands of N, O and F, is left out, so its count can be short. That limit may run through a band here, so the marks and centres of H 1s and N 2p may depend on it.", "The remaining notes are on the crystal's structure and ground state.", "Its volume ends 6% smaller than in the measured structure from which it began. The calculation leaves out thermal and zero-point expansion."]}, "run_times": {"this_property": ["Our DFT code, r²SCAN+rVV10 single point with density of states (68 atoms, 3×3×3 k-mesh, 294-point k-mesh for the density of states): 5.8 min on 16 vCPUs (Intel Xeon)."]}}